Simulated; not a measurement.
{"formula": "NaGe2N3", "space_group": "Cmc2_1", "property": "refractive index and optical absorption", "method": {"name": "r²SCAN by independent particles, moved to HSE06's gap, without excitons, local fields, phonons or spin–orbit coupling", "program": "dft", "known_error": "In our tests on 54 crystals with direct gaps over 1.2 eV, it missed the refractive index measured below the gap by 3% on average, while Abbe numbers were about a quarter too high, and absorption near the edge was often only half the measured."}, "notes": ["The remaining notes are on the crystal's structure and ground state.", "The gap in r²SCAN is typically 20 to 30% too narrow, by our tests."], "structure": {"cell": {"a": 9.873, "b": 5.778, "c": 5.124}, "sites": [["Na", "4a", 0, 0.1623, 0], ["Ge", "8b", 0.1681, 0.3434, 0.4676], ["N", "4a", 0, 0.243, 0.5371], ["N", "8b", 0.2091, 0.3679, 0.1125]], "relaxed_in": "r²SCAN", "starting_structure": "a calculated one from the Materials Project"}, "values": {"refractive_index_at_long_wavelengths": 2.08, "electronic_permittivity": 4.34, "refractive_index_at_589_nm": 2.13, "refractive_index_at_589_nm_by_polarisation": {"along a": 2.17, "along b": 2.12, "along c": 2.11}, "birefringence_at_long_wavelengths": 0.05, "birefringence_at_589_nm": 0.056, "abbe_number": 29, "onset_of_direct_absorption_at_1_per_μm_eV": 4.2, "onset_above_band_gap_eV": 0.19, "onset_of_direct_absorption_at_10_per_μm_eV": 5.02, "direct_absorption_at_589_nm_per_μm": 0, "efficiency_of_an_ideal_solar_cell_0.5_μm_thick_by_direct_absorption_percent": 0.0}, "ground_state": {"method": "r²SCAN", "program": "dft", "energy_above_hull_meV_per_atom": 0, "magnetic_order": "none"}, "notes_on_the_results": {"notes": ["Every transition is moved up by 0.89 eV, which makes the least direct gap 4.13 eV, as in HSE06. The band gap in HSE06 is 4.01 eV, and without phonons nothing is absorbed between the two.", "The transition across r²SCAN's least direct gap, at Γ, is allowed: its Kane energy 2|p|²/m is 2.98 eV, as a mean over polarisations (0.00 along a, 0.00 along b and 8.9 along c). Another strong transition lies only 0.12 eV higher, and isn't counted.", "Some polarisation reaches 1 per μm at 4.14 eV, and at 4.56 eV all of them do, a spread of 0.42 eV. By axis, it is first reached at 4.56 eV along a, 4.25 eV along b and 4.14 eV along c.", "Up to 11 eV, the mean ε₂, smoothed, has peaks of 5.6 at 6.6 eV, 5.3 at 8.8 eV and 6.7 at 10.0 eV.", "The onsets share the error of HSE06's gap. In our tests on crystals other than halides to which it gave 4 to 6 eV, HSE06 missed 14 measured band gaps by 0.4 eV on average, nearly always too narrow, and 28 edges of absorption by as much, either way."]}, "run_times": {"this_property": ["HSE06 single point with band energies (12 atoms, 36 k-points, bands at 5 k-points): 22 s on 16 vCPUs (Intel Xeon).", "r²SCAN single point with independent-particle optics, 2 runs (12 atoms, 120 k-points): 17 s (1 k-point for the optics, 19 empty bands) and 4.9 min (34 empty bands) on 4 vCPUs (AMD EPYC).", "Together these used 27 vCPU-minutes."]}}